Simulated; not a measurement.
{"formula": "TiVCo2", "space_group": "P4/mmm", "property": "optical response and colour of a metal", "method": {"name": "r²SCAN", "program": "dft", "known_error": "In our tests on 21 metals, its reflectance near 633 nm missed the measured one by 4 percentage points in the median, but by 19 to 28 in copper, TiN and AuAl₂, and in an earlier test by 38 in VN."}, "notes": ["The spectrum is that of independent particles, without local fields or spin–orbit coupling. The free electrons' damping isn't calculated, but taken as 0.1 eV. The transitions between bands are smeared by 0.1 eV, and their lifetimes, which would smooth peaks and dips, are left out.", "A reflectance is a flat surface's at normal incidence, and the colour is that of its mirror reflection in daylight. They and ε are means over polarisations. The film is free-standing and has that mean ε, and the sunlight is AM1.5G. The sphere is far smaller than the wavelength, and a value for a range is a mean over photon energy.", "These are the figures of the magnetic order that is given, and can change much with that order. The plasma energy and colour can be far off if the moments are false.", "The lowest plasmon is taken as the first energy at which ε₁ rises through zero with an ε₂ under 2, or under 5 if that zero is sharp. The strongest peak of energy loss can lie far higher. Over 8 eV ε₁ often grazes zero, so the plasmon can be many eV wide, and another zero could have counted. Its energy hasn't been tested against measurement.", "The remaining notes are on the crystal's structure and ground state.", "r²SCAN puts the magnetic metals Cr, Fe and Co too low in energy beside many of their compounds, so one that has been made can seem unstable, most of all where that element is among its competing phases.", "r²SCAN can give a metal moments that are too large, or that the real one lacks, and can choose the wrong order."], "structure": {"cell": {"a": 4.148, "c": 2.951}, "sites": [["Ti", "1a", 0, 0, 0], ["V", "1c", 0.5, 0.5, 0], ["Co", "2e", 0, 0.5, 0.5]], "relaxed_in": "r²SCAN", "starting_structure": "a calculated one from the Alexandria database"}, "values": {"unscreened_plasma_energy_of_free_electrons_eV": 3.77, "polarisation_of_plasmon_and_onset": "none, as they are those of the mean ε", "lowest_plasmon_eV": 15.95, "interband_onset_eV": null, "reflectance_percent": {"450 nm": 56, "550 nm": 53, "633 nm": 50, "650 nm": 49}, "permittivity_at_633_nm": {"ε1": 19, "ε2": 21}, "interband_ε2": {"0.5 eV": 34, "0.75 eV": 20, "1 eV": 18, "1.25 eV": 19, "1.5 eV": 18, "2 eV": 21, "3 eV": 33, "5 eV": 10}, "colour_CIELAB": {"L*": 78, "a*": -1, "b*": -3, "C*": 3}, "sunlight_absorbed_by_an_opaque_piece_percent": 47, "daylight_through_a_10_nm_film_percent": 16, "width_of_hyperbolic_range_eV": 0.0, "absorption_of_a_small_sphere_in_water_um2_per_um3": {"400 to 700 nm": 6.9, "700 to 1350 nm": 4.5}, "mean_interband_ε2_from_800_to_2500_nm": 20}, "ground_state": {"method": "r²SCAN", "program": "dft", "energy_above_hull_meV_per_atom": 12, "magnetic_order": "ferromagnetic"}, "notes_on_the_results": {"notes": ["The free electrons' plasma energy is 3.77 eV (3.7 across c and 3.8 along c). The mean ε₁ first rises through zero at 0.83 eV, but with an ε₂ of 23 that is too damped to count as a plasmon. The lowest zero that is sharp, or has little loss, is the plasmon at 15.95 eV.", "Up to 8 eV, the mean ε₂ of the transitions between bands has a local peak of 33 at 3.0 eV. It is already over 1 at 0.3 eV, the lowest energy that is looked at, so no onset is given. A clear window, in which it stays under 1 just above the plasmon, is looked for only where the plasmon lies under 5 eV.", "The absorption of a small sphere of it in water has no strong, clear peak between 0.5 and 5 eV, but rises to 46 μm² per μm³ by 5 eV. The sphere's plasmon needs ε₁ near −3.5 and a small ε₂."]}, "run_times": {"this_property": ["r²SCAN single point with independent-particle optics (4 atoms, 4,312 k-points, 2,156-point k-mesh for the optics, 69 bands, k·p interpolation between the k-points, spin-polarised): 2.2 min on 4 vCPUs (Intel Xeon)."]}}